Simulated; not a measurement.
{"formula": "Ca3Al2As4", "space_group": "C2/c", "property": "effective masses", "method": {"name": "r²SCAN without spin–orbit coupling or phonons, as the bare bands' conductivity masses, averaged over each edge's carriers at 300 K", "program": "The DFT code and BoltzTraP2 26.3.1", "known_error": "In our tests against HSE06 with spin–orbit coupling, r²SCAN's mean masses were 8% off for the electrons of 12 semiconductors and 13% off for the holes of nine, which were mostly too light."}, "notes": ["A carrier's mass is the harmonic mean over directions.", "The distance to the next band is the least at one k-point, among the states within 0.1 eV of the edge.", "The remaining notes are on the crystal's structure and ground state.", "The gap in r²SCAN is typically 20 to 30% too narrow, by our tests."], "structure": {"cell": {"a": 12.982, "b": 10.108, "c": 6.636, "beta": 90.79}, "sites": [["Ca", "4e", 0, 0.0988, 0.25], ["Ca", "8f", 0.1214, 0.372, 0.9758], ["Al", "8f", 0.2038, 0.1241, 0.5891], ["As", "8f", 0.1115, 0.3294, 0.4763], ["As", "8f", 0.1544, 0.088, 0.9381]], "relaxed_in": "r²SCAN", "starting_structure": "a calculated one from the Materials Project"}, "values": {"electron_mass_mₑ": 0.94, "electron_masses_by_direction_mₑ": {"at 4° from c": 0.56, "along b": 1.3, "at 4° from the normal to the bc plane": 1.5}, "electron_density_of_states_mass_mₑ": 1.5, "effective_density_of_conduction_states_at_300_K_per_cm3": 4.6e+19, "conduction_bottom_at": "Γ", "distance_to_the_next_conduction_band_eV": 0.06, "hole_mass_mₑ": 0.35, "hole_masses_by_direction_mₑ": {"at 3° from the normal to the ab plane": 0.18, "along b": 0.61, "at 3° from a": 0.82}, "hole_density_of_states_mass_mₑ": 0.41, "effective_density_of_valence_states_at_300_K_per_cm3": 6.7e+18, "valence_top_at": "Γ", "distance_to_the_next_valence_band_eV": 0.41}, "ground_state": {"method": "r²SCAN", "program": "dft", "energy_above_hull_meV_per_atom": 0, "magnetic_order": "none"}, "run_times": {"this_property": ["r²SCAN single point with band energies, 6 runs (18 atoms, 24 k-points): from 17 s (bands at 44 k-points) to 29 s (bands at 320 k-points) on 16 vCPUs (AMD EPYC), summing to 2.4 min.", "r²SCAN single point with band energies (18 atoms, 24 k-points, bands at 1 k-point): 9 s on 4 vCPUs (AMD EPYC).", "BoltzTraP2, band interpolation and Boltzmann transport (18 atoms, 5 bands, 767 irreducible k-points): 45 s on 4 vCPUs (AMD EPYC).", "Together these used 42 vCPU-minutes."]}}